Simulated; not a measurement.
{"formula": "Sr2YPd4Ga3", "space_group": "P-4m2", "property": "plasma frequency and Fermi velocity", "method": {"name": "r²SCAN", "program": "The DFT code and BoltzTraP2 26.3.1", "known_error": "In our tests on 28 metals, its plasma frequencies missed the measured ones by 13% in the median and were mostly too high, most of all in the magnets Fe and FeSn, at 1.7 and 2.6 times the measured."}, "notes": ["BoltzTraP2 interpolated the bands from 252 irreducible k-points. The sums over the Fermi surface are at 300 K, without spin–orbit coupling. The plasma frequency is Drude's, unscreened. All electrons are taken to have one mean free path λ, which isn't calculated. Correlations that make electrons heavier are left out."], "structure": {"cell": {"a": 4.395, "c": 11.117}, "sites": [["Sr", "2g", 0, 0.5, 0.2732], ["Y", "1a", 0, 0, 0], ["Pd", "1c", 0.5, 0.5, 0.5], ["Pd", "1d", 0, 0, 0.5], ["Pd", "2g", 0, 0.5, 0.8442], ["Ga", "1b", 0.5, 0.5, 0], ["Ga", "2g", 0, 0.5, 0.614]], "relaxed_in": "r²SCAN", "starting_structure": "a calculated one from the Alexandria database"}, "values": {"plasma_frequency_eV": 3.59, "rms_fermi_velocity_1e5_m_per_s": 4.2, "resistivity_times_mean_free_path_1e-16_ohm_m2": 17.3, "lowest_plasma_frequency_eV": 2.22, "highest_plasma_frequency_eV": 4.11, "resistivity_times_mean_free_path_along_best_axis_1e-16_ohm_m2": 13.6, "resistivity_times_mean_free_path_along_worst_axis_1e-16_ohm_m2": 37.7}, "ground_state": {"method": "r²SCAN", "program": "dft", "energy_above_hull_meV_per_atom": 57, "magnetic_order": "none"}, "notes_on_the_results": {"notes": ["The plasma frequency is 4.11 eV in the ab plane and 2.22 along c, with a root mean square of 3.59. On their own k-mesh, these sums have 0.60 states per eV and atom at the Fermi level.", "The resistivity times λ is 13.6 × 10⁻¹⁶ Ω m² in the ab plane and 37.7 along c, with a harmonic mean of 17.3."]}, "run_times": {"this_property": ["r²SCAN single point with band energies (10 atoms, 200 k-points, bands at 50 k-points): 29 s on 4 vCPUs (AMD EPYC).", "r²SCAN single point with band energies, 4 runs (10 atoms, 200 k-points): from 14 s (bands at 105 k-points) to 48 s (bands at 320 k-points) on 16 vCPUs (AMD EPYC), summing to 2.1 min.", "BoltzTraP2, band interpolation and Boltzmann transport, 3 runs (10 atoms, 9 bands): from 4 s (50 irreducible k-points) to 4 s (252 irreducible k-points) on 4 vCPUs (AMD EPYC), summing to 12 s.", "Together these used 36 vCPU-minutes."]}}